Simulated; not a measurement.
{"formula": "Gd2RhAu", "space_group": "Amm2", "property": "plasma frequency and Fermi velocity", "method": {"name": "r²SCAN", "program": "The DFT code and BoltzTraP2 26.3.1", "known_error": "In our tests on 28 metals, its plasma frequencies missed the measured ones by 13% in the median and were mostly too high, most of all in the magnets Fe and FeSn, at 1.7 and 2.6 times the measured."}, "notes": ["BoltzTraP2 interpolated the bands from 369 irreducible k-points. The sums over the Fermi surface are at 300 K, without spin–orbit coupling. The plasma frequency is Drude's, unscreened. All electrons are taken to have one mean free path λ, which isn't calculated. Correlations that make electrons heavier are left out.", "These are the figures of the magnetic order that is given, and can change much with that order.", "The remaining notes are on the crystal's structure and ground state.", "r²SCAN can choose the wrong magnetic order in a metal."], "structure": {"cell": {"a": 4.444, "b": 3.863, "c": 10.706}, "sites": [["Gd", "2a", 0, 0, 0], ["Gd", "2b", 0.5, 0, 0.282], ["Rh", "2a", 0, 0, 0.7378], ["Au", "2b", 0.5, 0, 0.5632]], "relaxed_in": "r²SCAN", "starting_structure": "a calculated one from the Open Quantum Materials Database"}, "values": {"plasma_frequency_eV": 3.87, "rms_fermi_velocity_1e5_m_per_s": 4.58, "resistivity_times_mean_free_path_1e-16_ohm_m2": 16.3, "lowest_plasma_frequency_eV": 3.33, "highest_plasma_frequency_eV": 4.11, "resistivity_times_mean_free_path_along_best_axis_1e-16_ohm_m2": 14.5, "resistivity_times_mean_free_path_along_worst_axis_1e-16_ohm_m2": 21.2, "spin_polarisation_of_current_percent": -5}, "ground_state": {"method": "r²SCAN", "program": "dft", "energy_above_hull_meV_per_atom": 8, "magnetic_order": "ferromagnetic"}, "notes_on_the_results": {"notes": ["The plasma frequency is 4.11 eV along b, 4.11 along a and 3.33 along c, with a root mean square of 3.87.", "The resistivity times λ is 14.5 × 10⁻¹⁶ Ω m² along b, 14.6 along a and 21.2 along c, with a harmonic mean of 16.3.", "The mean plasma frequency is 2.66 eV for the majority spin and 2.81 eV for the minority spin, which add in squares. In these sums the two spins have 0.33 and 0.29 states per eV and atom, with root-mean-square velocities of 4.32 and 4.86 × 10⁵ m/s. With one relaxation time, the current's spin polarisation is 5%, in favour of the minority spin.", "The remaining notes are on the crystal's structure and ground state.", "The crystal lies 8 meV per atom above another structure of this formula, one built by analogy with a form of La₂RhAu, in space group P2_1/m."]}, "run_times": {"this_property": ["r²SCAN single point with band energies, 3 runs (4 atoms, 2,560 k-points, spin-polarised): from 21 s (bands at 150 k-points) to 26 s (bands at 320 k-points) on 16 vCPUs (AMD EPYC), summing to 70 s.", "BoltzTraP2, band interpolation and Boltzmann transport, 2 runs (4 atoms, 6 bands): 6 s (150 irreducible k-points) and 9 s (369 irreducible k-points) on 4 vCPUs (AMD EPYC).", "Together these used 20 vCPU-minutes."]}}